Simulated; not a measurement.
{"formula": "Y2Sn", "space_group": "P-62m", "property": "relaxed structure and formation energy", "method": {"name": "r²SCAN", "program": "dft", "known_error": "On alloys and other crystals with few anions or none in our tests, it missed measured formation enthalpies by 0.05 eV per atom and volumes by 1.5% on average. Its competing phases and elements may have used any of our builds. Put on one zero, their energies agreed within 0.13 meV per atom in nine of ten, but about one magnetic run in fifty ended in another state."}, "notes": ["A learned potential took the relaxation's first steps, and DFT finished it. No distortion of lower symmetry was looked for, except any that an order of spins or orbitals brings, so the crystal may be unstable against one.", "The values with spin–orbit coupling rest on a further run, with no atom moved and the spins started along c. All the others leave it out.", "The hull is built from a list of measured and predicted phases of these elements, in the same method. Most of those were relaxed by a learned potential and then loosely by DFT, which in a few left the potential's cell as it was.", "In our tests the cohesive energies of 22 transition metals missed by 0.4 eV per atom on average, and a compound carries its elements' errors in proportion.", "The states at the Fermi level are averaged over about 0.1 eV.", "A label such as Y1 counts that element's sites, in the structure's order.", "The formation energy is relative to hcp Y (ferromagnetic in r²SCAN, unlike the real metal; the moments lower that metal by about 40 meV per Y atom) and grey Sn.", "r²SCAN puts grey tin, the reference for Sn, about 0.1 eV per atom too far below white tin, the metal (against the real difference in Mehl et al., arXiv:2010.07168). So a metal's formation energy can be about 0.1 eV too high for each Sn atom, as our fit to measured intermetallics also finds, with a wide scatter. That changes its energy above the hull only where elemental Sn is a competing phase.", "r²SCAN can give a metal moments that are too large, or that the real one lacks, and can choose the wrong order."], "values": {"formation_energy_eV_per_atom": -0.745, "energy_above_hull_meV_per_atom": 25, "cohesive_energy_eV_per_atom": 4.58, "band_gap_eV": 0.0, "states_at_fermi_level_per_eV_per_atom": 0.35, "unenhanced_sommerfeld_coefficient_mJ_per_K2_per_mol_of_atoms": 0.83, "density_g_per_cm3": 5.59, "volume_Å3_per_atom": 29.34, "magnetic_order": "ferromagnetic", "kind_of_order_is_decided_in_this_method": true, "net_moment_μB_per_formula_unit": 1.98, "formation_energy_with_spin_orbit_eV_per_atom": -0.746, "band_gap_with_spin_orbit_eV": 0.0, "states_at_fermi_level_with_spin_orbit_per_eV_per_atom": 0.35, "dimensions_of_bonding": 3, "is_polar": false, "nearest_neighbours_Å": {"Y–Sn": 3.07}, "neighbours": {"Y1": "5 Sn (4 at 3.35 and 1 at 3.38 Å) and 6 Y (2 at 3.56 and 4 at 3.70 Å)", "Y2": "4 Sn (2 at 3.07 and 2 at 3.13 Å) and 8 Y (2 at 3.56, 2 at 3.65 and 4 at 3.70 Å)", "Sn1": "9 Y (6 at 3.07 and 3 at 3.38 Å) [tricapped trigonal prism]", "Sn2": "9 Y (3 at 3.13 and 6 at 3.35 Å)"}, "lowest_mixture_of_other_formulas": [{"formula": "Y5Sn3", "space_group": "P6_3/mcm", "share_of_atoms": 0.889, "formation_energy_eV_per_atom": -0.866, "structure_is_from": "the Materials Project"}, {"formula": "Y", "share_of_atoms": 0.111}], "energy_above_that_mixture_meV_per_atom": 25}, "structure": {"cell": {"a": 8.271, "c": 4.458}, "sites": [["Y", "3f", 0.409, 0, 0], ["Y", "3g", 0.7449, 0, 0.5], ["Sn", "1a", 0, 0, 0], ["Sn", "2d", "1/3", "2/3", 0.5]], "relaxed_in": "r²SCAN", "before_relaxation": {"source": "a calculated one from the Open Quantum Materials Database", "space_group": "P-62m", "cell": {"a": 8.415, "c": 4.2}, "sites": [["Y", "3f", 0.3986, 0, 0], ["Y", "3g", 0.7333, 0, 0.5], ["Sn", "1a", 0, 0, 0], ["Sn", "2d", "1/3", "2/3", 0.5]]}}, "notes_on_the_results": {"notes": ["Another structure of this formula, one from OQMD in space group Pnma, lies 45 meV per atom above the crystal."]}, "run_times": {"relaxation_and_ground_state": ["The learned potential PET-MAD, first guess at the structure, which DFT may not use (9 atoms): 11 s on 4 vCPUs (AMD EPYC).", "r²SCAN single point, 9 runs (9 atoms): from 26 s (200 k-points, light settings) to 3.7 min (200 k-points, spin-polarised, light settings) on 4 vCPUs (Intel Xeon), summing to 14 min.", "r²SCAN single point, 5 runs (18 atoms, spin-polarised): from 14 s (100 k-points, light settings) to 1.8 min (180 k-points, light settings) on 16 vCPUs, summing to 4.3 min.", "r²SCAN relaxation, 2 runs (spin-polarised, 5 steps): 19 s (9 atoms, 225 k-points) and 65 s (18 atoms, 72 k-points) on 16 vCPUs.", "r²SCAN single point (9 atoms, 200 k-points, spin-polarised, light settings): 3.1 min on 4 vCPUs (Intel Xeon).", "r²SCAN single point with band energies, 2 runs (9 atoms, 396 k-points, spin-polarised): 19 s (bands at 98 k-points) and 26 s (bands at 12 k-points) on 16 vCPUs.", "r²SCAN single point with density of states (9 atoms, 112 k-points, 896-point k-mesh for the density of states, spin-polarised): 30 s on 16 vCPUs (Intel Xeon).", "r²SCAN+SOC single point with density of states (9 atoms, 112 k-points, 896-point k-mesh for the density of states): 54 s on 16 vCPUs (AMD EPYC).", "Together these used 3.2 vCPU-hours."]}}